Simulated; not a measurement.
{"formula": "Sr2YIrO6", "space_group": "P2_1/c", "property": "band gap", "method": {"name": "HSE06, without phonons or spin–orbit coupling", "program": "dft", "known_error": "In our one test on a magnet of a 4d or 5d metal HSE06's gap was about 2 eV wider than the measured one, and in 44 magnetic insulators of 3d metals it missed by 0.7 eV on average."}, "notes": ["The least direct gap is taken within one spin.", "HSE06's band edges were sought on its k-mesh, at points where the ground state's bands lie at or near their edges, and where its own levels pointed to a narrower gap. So a place that symmetry doesn't fix is usually taken from those bands, and is only rough.", "HSE06 with spin–orbit coupling isn't set up here for magnets.", "Spin–orbit coupling, which is left out, may change this gap.", "Coordinates of k are in the reciprocal axes of the conventional cell.", "The remaining notes are on the crystal's structure and ground state.", "Without a U, r²SCAN can turn an insulating oxide or halide with moments into a metal.", "The magnetic orders were compared without spin–orbit coupling, which is strong on Ir, and can change which is lowest.", "r²SCAN can give a metal moments that are too large, or that the real one lacks, and can choose the wrong order."], "caution": "Some of these results are doubtful; see the notes after them.", "values": {"band_gap_eV": 0.89, "gap_type": "indirect", "valence_top_at": "near k = (0, 0.44, 0.13)", "conduction_bottom_at": "Γ", "least_direct_gap_eV": 1.22, "least_direct_gap_at": "Γ", "band_gap_with_spin_orbit_eV": null}, "structure": {"cell": {"a": 5.783, "b": 5.803, "c": 9.982, "beta": 124.95}, "sites": [["Sr", "4e", 0.2588, 0.0331, 0.7515], ["Y", "2a", 0, 0, 0], ["Ir", "2d", 0.5, 0, 0.5], ["O", "4e", 0.1959, 0.0145, 0.2657], ["O", "4e", 0.2674, 0.701, 0.0359], ["O", "4e", 0.3391, 0.2294, 0.0379]], "relaxed_in": "r²SCAN", "starting_structure": "a calculated one from the Materials Project"}, "ground_state": {"method": "r²SCAN", "program": "dft", "energy_above_hull_meV_per_atom": 0, "band_gap_eV": 0.0, "band_gap_with_spin_orbit_eV": 0.0, "magnetic_order": "ferromagnetic"}, "notes_on_the_results": {"notes": ["Both edges belong to the minority spin.", "HSE06 can hold up moments and open a false gap in a compound of a 4d or 5d metal that is really a metal, as many ruthenates and molybdates are.", "The structure was relaxed as a metal's, since r²SCAN leaves it no gap.", "The remaining notes are on the crystal's structure and ground state.", "The gap depends on the magnetic order: on the k-points of the final runs in r²SCAN, an order with opposed spins at +11.5 meV per Ir has a gap of about 0.3 eV, where the given order has none.", "Spin–orbit coupling takes the ground state's density of states at the Fermi level from 0.32 to 0.23 per eV per atom.", "By the formula's charges, its Ir has four 5d electrons, and in an octahedron spin–orbit coupling usually leaves such an ion with no moment (J = 0). So the real crystal may well have no moments on Ir, and no order of them. In our tests K₂OsBr₆ and Ba₂YIrO₆ kept their moments even with the coupling, though both are really non-magnetic (Warzanowski et al., doi:10.1103/PhysRevB.108.125120, 2023; and Hammerath et al., arXiv:1707.06027, 2017)."]}, "run_times": {"this_property": ["HSE06 single point with band energies (20 atoms, 60 k-points, bands at 9 k-points, spin-polarised): 2.6 min on 16 vCPUs (AMD EPYC).", "PBEsol+U single point, 6 runs (20 atoms, 8 k-points, spin-polarised): 9 to 12 s each on 4 vCPUs (AMD EPYC), summing to 60 s.", "PBEsol+U search for the lowest filling of the orbitals (20 atoms, 8 k-points, spin-polarised, light settings): 2.6 min on 4 vCPUs (AMD EPYC).", "HSE06 single point with band energies (20 atoms, 60 k-points, bands at 9 k-points, spin-polarised): 11 min on 16 vCPUs (AMD EPYC).", "Together these used 4.0 vCPU-hours."]}}